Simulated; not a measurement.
{"formula": "Ba2BiTaO6", "space_group": "C2/m", "property": "Seebeck coefficient against doping and temperature", "of": {"carriers": "electrons"}, "method": {"name": "Boltzmann equation at a constant relaxation time, on r²SCAN's bands with spin–orbit coupling", "program": "The DFT code and BoltzTraP2 26.3.1"}, "notes": ["BoltzTraP2 interpolated the bands from 369 k-points that symmetry leaves distinct, and misses further points near the edges by about 1 meV.", "Each mass is that of one parabolic band with as many electrons and the same conductivity or Seebeck coefficient.", "The values without an axis are for grains of all orientations side by side. In so low a symmetry the axes are the conductivity's principal ones, which are found anew at each doping and temperature.", "While one sign of carrier conducts, the coefficient depends on how the relaxation time changes with energy, and not on its length. The second set of values has scattering in proportion to the density of states, which in doped crystals missed measurements by more, nearly always falling short, and sometimes had the wrong sign.", "Doping only moves the Fermi level in the static crystal's bands, which is crude at 10²¹ per cm³. Phonon drag and polarons are left out, and whether the crystal can be so doped or so heated isn't calculated.", "The remaining notes are on the crystal's structure and ground state.", "With spin–orbit coupling a gap in r²SCAN is usually too narrow, so it needn't be nearer the real one than the gap without."], "caution": "Some of these results are doubtful; see the notes after them.", "structure": {"cell": {"a": 10.462, "b": 6.046, "c": 6.11, "beta": 125.29}, "sites": [["Ba", "4i", 0.2488, 0, 0.7442], ["Bi", "2a", 0, 0, 0], ["Ta", "2d", 0, 0.5, 0.5], ["O", "4i", 0.2712, 0, 0.2073], ["O", "8j", 0.0347, 0.2678, 0.3073]], "relaxed_in": "r²SCAN", "starting_structure": "a calculated one from the Materials Project"}, "values": {"net_doping_per_cm3": [1e+18, 1e+19, 1e+20, 1e+21], "seebeck_coefficient_microvolt_per_K": {"300 K": [-419, -231, -115, -50], "600 K": [-569, -376, -211, -94], "900 K": [-661, -464, -279, -127]}, "seebeck_coefficient_with_scattering_by_density_of_states_microvolt_per_K": {"300 K": [-349, -162, -23, -6], "600 K": [-451, -256, -88, -19], "900 K": [-529, -332, -150, -40]}, "seebeck_coefficient_by_axis_microvolt_per_K": {"best conducting": {"300 K": [-416, -228, -106, -50], "600 K": [-557, -364, -199, -93], "900 K": [-649, -452, -268, -125]}, "second": {"300 K": [-416, -228, -108, -47], "600 K": [-562, -368, -205, -90], "900 K": [-655, -458, -274, -122]}, "third": {"300 K": [-432, -248, -144, -54], "600 K": [-606, -412, -241, -101], "900 K": [-689, -492, -302, -135]}}, "conductivity_over_relaxation_time_1e18_per_ohm_m_s": {"300 K": [0.056, 0.55, 4.9, 37], "600 K": [0.049, 0.48, 4.5, 35], "900 K": [0.041, 0.41, 3.9, 31]}, "conductivity_over_relaxation_time_by_axis_1e18_per_ohm_m_s": {"best conducting": {"300 K": [0.073, 0.71, 6.1, 40], "600 K": [0.059, 0.58, 5.3, 37], "900 K": [0.047, 0.47, 4.4, 34]}, "second": {"300 K": [0.068, 0.67, 5.7, 39], "600 K": [0.056, 0.56, 5.1, 36], "900 K": [0.046, 0.46, 4.3, 33]}, "third": {"300 K": [0.028, 0.28, 3.0, 32], "600 K": [0.03, 0.3, 3.2, 30], "900 K": [0.03, 0.3, 3.0, 27]}}, "fermi_level_above_the_conduction_band_bottom_eV": {"300 K": [-0.06, 0.01, 0.12, 0.3], "600 K": [-0.19, -0.07, 0.08, 0.28], "900 K": [-0.36, -0.18, 0.01, 0.25]}, "conductivity_mass_in_electron_masses": {"300 K": [0.5, 0.51, 0.57, 0.76], "600 K": [0.58, 0.59, 0.63, 0.82], "900 K": [0.69, 0.69, 0.72, 0.9]}, "seebeck_mass_in_electron_masses": {"300 K": [0.56, 0.58, 0.92, 1.7], "600 K": [0.9, 0.93, 1.1, 1.7], "900 K": [1.2, 1.2, 1.3, 1.6]}, "highest_power_factor_over_relaxation_time_1e10_W_per_m_K2_s": {"300 K": 10, "600 K": 31, "900 K": 51}, "doping_at_that_power_factor_per_cm3": {"300 K": 4e+20, "600 K": 7e+20, "900 K": 8e+20}, "seebeck_coefficient_at_that_power_factor_microvolt_per_K": {"300 K": -74, "600 K": -112, "900 K": -143}, "with_a_coefficient_of_at_least_100_microvolt_per_K": {"highest_power_factor_over_relaxation_time_1e10_W_per_m_K2_s": {"300 K": 8.5}, "doping_at_that_power_factor_per_cm3": {"300 K": 2e+20}, "seebeck_coefficient_at_that_power_factor_microvolt_per_K": {"300 K": -101}}, "gap_of_these_bands_eV": 2.25}, "ground_state": {"method": "r²SCAN", "program": "dft", "energy_above_hull_meV_per_atom": 10, "magnetic_order": "none"}, "notes_on_the_results": {"notes": ["The bands have a gap of 2.25 eV, against a gap of 2.84 eV without spin–orbit coupling.", "Within 0.3 eV of their bottom, the conduction bands have minima at the zone-boundary point k = (1, 0, −0.5) (one valley), at the zone-boundary point k = (0, 0, 0.5) (one valley, 0.11 eV higher) and at the zone-boundary point k = (0.5, 0.5, 0) (2 valleys, 0.15 eV higher). Here k is in the reciprocal axes of the conventional cell. Valleys with a barrier of under 15 meV between them count as one.", "The highest power factor is sought among the dopings of 10¹⁷ to 10²¹ per cm³ that give the coefficient the carriers' own sign, and leave the Fermi level within 0.5 eV of the gap. At 300 K its coefficient is under 100 μV/K in size, so the carriers' own conduction of heat would leave a poor thermoelectric.", "The remaining notes are on the crystal's structure and ground state.", "Without spin–orbit coupling, a wide gap in r²SCAN of an oxide of Bi is typically within about 10% of the measured edge of absorption."], "on_the_method": {"known_error": "In our only tests with gaps over 1 eV in r²SCAN, on three oxides and TiCoSb, whose gaps reach 2.2 eV, it fell short of all 14 measured coefficients, typically by a third."}}, "run_times": {"this_property": ["r²SCAN+SOC single point with band energies, 3 runs (10 atoms, 4×4×4 k-mesh): from 14 s (bands at 68 k-points) to 24 s (bands at 180 k-points) on 16 vCPUs (AMD EPYC), summing to 61 s.", "BoltzTraP2, band interpolation and Boltzmann transport (10 atoms, 3 bands, 369 irreducible k-points): 6 s on 4 vCPUs (AMD EPYC).", "BoltzTraP2, band interpolation and search for valleys (10 atoms, 3 bands, 369 irreducible k-points): 4 s on 4 vCPUs (AMD EPYC).", "Together these used 17 vCPU-minutes."]}}